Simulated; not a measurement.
{"formula": "Mg6Ag5Bi", "space_group": "Immm", "property": "relaxed structure and formation energy", "method": {"name": "r²SCAN", "program": "dft", "known_error": "On alloys and other crystals with few anions or none in our tests, it missed measured formation enthalpies by 0.05 eV per atom and volumes by 1.5% on average. Its competing phases and elements may have used any of our builds. Put on one zero, their energies agreed within 0.13 meV per atom in nine of ten, but about one magnetic run in fifty ended in another state."}, "notes": ["A learned potential took the relaxation's first steps, and DFT finished it. No distortion of lower symmetry was looked for, except any that an order of spins or orbitals brings, so the crystal may be unstable against one.", "The values with spin–orbit coupling rest on a further run, with no atom moved. All the others leave it out.", "The hull is built from a list of measured and predicted phases of these elements, in the same method. Most of those were relaxed by a learned potential and then loosely by DFT, which in a few left the potential's cell as it was.", "In our tests the cohesive energies of 22 transition metals missed by 0.4 eV per atom on average, and a compound carries its elements' errors in proportion.", "Without spin–orbit coupling, which lowers free atoms of Tl, Pb, Bi and Po, the cohesive energy is too high.", "The states at the Fermi level are averaged over about 0.1 eV.", "A label such as Mg1 counts that element's sites, in the structure's order.", "The formation energy is relative to hcp Mg, fcc Ag and rhombohedral Bi.", "Our list of phases has no other structure of this formula, so none was compared."], "structure": {"cell": {"a": 4.725, "b": 6.904, "c": 14.258}, "sites": [["Mg", "4g", 0, 0.2249, 0], ["Mg", "8l", 0, 0.261, 0.3259], ["Ag", "2b", 0, 0.5, 0.5], ["Ag", "4i", 0, 0, 0.1671], ["Ag", "4j", 0.5, 0, 0.3334], ["Bi", "2c", 0.5, 0.5, 0]], "relaxed_in": "r²SCAN", "before_relaxation": {"source": "a calculated one from the Alexandria database", "space_group": "Immm", "cell": {"a": 4.681, "b": 7.222, "c": 14.175}, "sites": [["Mg", "4g", 0, 0.2212, 0], ["Mg", "8l", 0, 0.264, 0.3263], ["Ag", "2b", 0, 0.5, 0.5], ["Ag", "4i", 0, 0, 0.1697], ["Ag", "4j", 0.5, 0, 0.3343], ["Bi", "2c", 0.5, 0.5, 0]]}}, "values": {"formation_energy_eV_per_atom": -0.161, "energy_above_hull_meV_per_atom": 67, "cohesive_energy_eV_per_atom": 2.4, "band_gap_eV": 0.0, "states_at_fermi_level_per_eV_per_atom": 0.28, "unenhanced_sommerfeld_coefficient_mJ_per_K2_per_mol_of_atoms": 0.66, "density_g_per_cm3": 6.38, "volume_Å3_per_atom": 19.38, "magnetic_order": "none", "formation_energy_with_spin_orbit_eV_per_atom": -0.154, "band_gap_with_spin_orbit_eV": 0.0, "states_at_fermi_level_with_spin_orbit_per_eV_per_atom": 0.29, "dimensions_of_bonding": 3, "is_polar": false, "nearest_neighbours_Å": {"Mg–Ag": 2.81, "Mg–Bi": 3.03}, "neighbours": {"Mg1": "6 Ag (2 at 2.83, 2 at 2.84 and 2 at 3.04 Å), 2 Bi at 3.03 Å and 5 Mg (1 at 3.11 and 4 at 3.43 Å)", "Mg2": "7 Ag at 2.81 to 2.98 Å, 1 Bi at 3.07 Å and 5 Mg (2 at 3.21, 1 at 3.30 and 2 at 3.43 Å)", "Ag1": "8 Mg (4 at 2.83 and 4 at 2.98 Å), 4 Ag at 3.36 Å and 2 Bi at 3.45 Å", "Ag2": "8 Mg (2 at 2.84, 4 at 2.88 and 2 at 2.89 Å) and 6 Ag (2 at 3.35, 2 at 3.36 and 2 at 3.45 Å)", "Ag3": "8 Mg (2 at 2.81, 4 at 2.97 and 2 at 3.04 Å), 2 Ag at 3.35 Å and 2 Bi at 3.35 Å", "Bi": "8 Mg (4 at 3.03 and 4 at 3.07 Å) and 6 Ag (4 at 3.35 and 2 at 3.45 Å)"}, "lowest_mixture_of_other_formulas": [{"formula": "MgAg", "space_group": "Pm-3m", "share_of_atoms": 0.708, "formation_energy_eV_per_atom": -0.211, "structure_is_from": "the Materials Project"}, {"formula": "Mg3Bi2", "space_group": "Ia-3", "share_of_atoms": 0.208, "formation_energy_eV_per_atom": -0.324, "structure_is_from": "the Materials Project"}, {"formula": "MgAg3", "space_group": "Cmcm", "share_of_atoms": 0.083, "formation_energy_eV_per_atom": -0.13, "structure_is_by_analogy": true}], "energy_above_that_mixture_meV_per_atom": 67}, "notes_on_the_results": {"notes": ["No lower state came from starting with parallel spins."]}, "run_times": {"relaxation_and_ground_state": ["The learned potential PET-MAD, first guess at the structure, which DFT may not use (12 atoms): 13 s on 4 vCPUs (Intel Xeon).", "r²SCAN single point, 4 runs (12 atoms): from 10 s (135 k-points, light settings) to 20 s (135 k-points, spin-polarised, light settings) on 4 vCPUs (AMD EPYC), summing to 62 s.", "r²SCAN single point (12 atoms, 432 k-points): 10 s on 16 vCPUs (AMD EPYC).", "r²SCAN relaxation, 2 runs (12 atoms): 12 s (160 k-points, 7 steps) and 34 s (432 k-points, 8 steps) on 16 vCPUs (AMD EPYC).", "r²SCAN single point with band energies (12 atoms, 192 k-points, bands at 175 k-points): 13 s on 16 vCPUs (AMD EPYC).", "r²SCAN single point with density of states (12 atoms, 72 k-points, 576-point k-mesh for the density of states): 10 s on 16 vCPUs (AMD EPYC).", "r²SCAN+SOC single point with density of states (12 atoms, 72 k-points, 576-point k-mesh for the density of states): 27 s on 16 vCPUs (AMD EPYC).", "Together these used 33 vCPU-minutes."]}}